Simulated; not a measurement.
{"formula": "Sr2ZnP2", "space_group": "Ibam", "property": "point defect", "of": {"defect": "interstitial P"}, "method": {"name": "r²SCAN+rVV10 supercell at one k-point, searched from several starting structures in PBEsol, corrected for its size, and set against HSE06's band edges", "program": "VASP 6.6.1, with our DFT code for the band edges and the permittivity, and pydefect 0.10.1 for the correction"}, "notes": ["Charges from +3 to −3 were calculated, in a supercell of 50 atoms whose images lie 11.6 Å apart. There, at one mean-value k-point, away from Γ, VASP relaxed 23 defect structures with PBEsol, and then, with r²SCAN+rVV10, the best at each charge that the defect held. A relaxation stops, often at its first step in the second functional, once it is predicted to gain under 4 meV more in the first or 8 meV in the second, and that gain is counted. One that runs out of steps may have up to 50 meV left. The size correction (after Kumagai and Oba) uses a static permittivity of 14 to 21 by axis."], "caution": "The crystal's structure or ground state is in some doubt; see the notes after the results.", "values": {"host_band_gap_eV": 1.4, "stable_charges": [1, -1], "transition_levels": [{"charges": "+1/-1", "above_valence_band_eV": 0.67, "below_conduction_band_eV": 0.73}], "formation_energy_with_fermi_level_at_valence_band_top_eV": {"+3": 1.83, "+2": 1.36, "+1": 1.13, "0": 1.91, "-1": 2.47}, "formation_energy_with_fermi_level_in_mid_gap_eV": 1.77, "growth_for_these_energies": {"favours_the_defect": "most", "chemical_potentials_from_elements_at_0_K_eV": {"P": -0.55}, "in_equilibrium_with": ["solid Sr₃P₄ from the Materials Project", "solid Sr₃Zn₂P₄ from Alexandria"]}, "opposite_growth": {"chemical_potentials_from_elements_at_0_K_eV": {"P": -1.82}, "in_equilibrium_with": ["solid Sr₄Zn₅₁ from the Materials Project", "solid Sr₃P₂ from the Materials Project"], "adds_to_formation_energy_eV": 1.28}, "capture_of_a_carrier": {"charge_before": 0, "captures": "hole", "zero_phonon_line_eV": 0.78, "relaxation_energy_eV": 0.71, "mean_phonon_energy_meV": 26, "huang_rhys_factor": 27.3, "classical_barrier_to_nonradiative_capture_eV": 0.0, "emission_peak_if_radiative_eV": null, "emission_width_at_300_K_eV": null}}, "structure": {"cell": {"a": 6.443, "b": 12.456, "c": 6.173}, "sites": [["Sr", "8j", 0.1912, 0.3594, 0], ["Zn", "4a", 0, 0, 0.25], ["P", "8j", 0.2089, 0.1109, 0]], "relaxed_in": "r²SCAN+rVV10", "starting_structure": "a calculated one from the Open Quantum Materials Database"}, "ground_state": {"method": "r²SCAN+rVV10", "program": "our DFT code", "energy_above_hull_meV_per_atom": 0, "magnetic_order": "none"}, "notes_on_the_results": {"notes": ["Aligned by the mean electrostatic potential, HSE06's valence-band top lies 0.27 eV below r²SCAN+rVV10's, and its conduction-band bottom 0.14 eV above r²SCAN+rVV10's, whose gap is 0.99 eV with the supercell's settings. Unless it is said below, a deep level stays put while those edges move, so its depth changes by that edge's shift.", "The level (+1/−1) takes more than one electron at once (negative U), and there the charge 0 lies 0.11 eV higher.", "At a charge of −1, it has 1 P at 2.17 Å and 1 Zn at 2.27 Å. At a charge of +1, it has 2 P at 2.25 Å and 1 Zn at 2.61 Å.", "From its element at 0 K, whatever else that would form, it costs 0.55 eV less.", "At a charge of 0 the defect can capture a hole from the valence-band top, which frees 0.78 eV. The atoms then move, by 3.3 amu^½ Å in mass-weighted distance, and give 0.71 eV to phonons, so the emission peaks at 0.06 eV. Of that relaxation, 0.09 eV is the correction for the cell's size, mostly for the ions' polarisation beyond it. The motion and its forces are only those within the cell. By the forces that set off that motion, the phonons' mean energy is 26 meV, and so the Huang–Rhys factor is 27. That makes the band 0.32 eV wide at half its height in the cold, and 0.47 eV at 300 K. The two states' parabolas cross 0.00 eV up, which is the classical barrier to capture without light. Any error in HSE06's gap passes into these energies. This capture is at the level (+1/0), 0.78 eV above the valence-band top and 0.62 eV below the conduction-band bottom. That isn't among the levels above, since the state at a charge of 0 misses being stable by 0.11 eV where it comes nearest. In that state, with one unpaired electron and 73% of the atoms' spin on three P, it has 1 Zn at 2.33 Å, 2 P at 2.40 Å and 4 Sr at 2.80 to 3.00 Å. Stiff modes rule the phonons' mean energy, so the Huang–Rhys factor is a lower bound. By these energies so much of what the capture frees goes to phonons that it would hardly give light, so its peak and width are only for information. In our tests in GaN, this method's emission peaks were 0.15 to 0.9 eV too low.", "At a charge of +3 and +2, where it isn't stable, the last carriers may be the band's own, which only so small a cell holds near the defect. Each charge's spin was chosen at a k-point that splits degenerate levels, and in PBEsol unless another came close there, so a higher one may be the true one. Only its likeliest places were calculated, so a lower one may have been missed. Only the nearest neighbours are listed, so longer bonds may be left out.", "The remaining notes are on the crystal's structure and ground state.", "At its size, the gap in r²SCAN+rVV10 is typically 20 to 40% too narrow, by our tests, and can be under half the real one."], "on_the_method": {"known_error": "This sort of defect wasn't checked systematically, but donors' levels deeper than 0.1 eV were 0.4 eV from measured ones on average, and anion vacancies' 0.6 eV; formation energies were 0.5 eV off for Schottky and Frenkel pairs, nearly all in halides, and a like calculation of neutral oxygen vacancies was 0.8 eV off."}}, "run_times": {"this_property": ["Our DFT code, r²SCAN single point, 2 runs (10 atoms): 10 s (36 k-points) and 14 s (147 k-points) on 4 vCPUs (AMD EPYC).", "Our DFT code, r²SCAN single point with band energies, 2 runs (10 atoms, 36 k-points): 8 s (bands at 8 k-points) and 21 s (bands at 63 k-points) on 4 vCPUs (AMD EPYC).", "Our DFT code, HSE06 single point with band energies (10 atoms, 75 k-points, bands at 1 k-point): 2.1 min on 16 vCPUs (Intel Xeon).", "Our DFT code, r²SCAN single point with band energies (10 atoms, 75 k-points, bands at 4 k-points): 10 s on 4 vCPUs (Intel Xeon).", "Our DFT code, r²SCAN DFPT Γ-point phonons, permittivity and Born charges with their ground state (10 atoms, 96 k-points, further k-points of its own for the field's response): 40 s on 16 vCPUs (Intel Xeon).", "pydefect, finite-size charge corrections, 30 runs: 1 to 2 s each on 4 vCPUs, summing to 38 s.", "Its runs, timed or not, include those on the perfect crystal, and any on an element, but not those behind its hull of competing phases."]}}